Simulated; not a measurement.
{"formula": "C20H20N4O6S2", "space_group": "P-1", "property": "effective masses", "method": {"name": "r²SCAN+rVV10 without spin–orbit coupling or phonons, as the bare bands' conductivity masses, averaged over each edge's carriers at 300 K", "program": "The DFT code and BoltzTraP2 26.3.1"}, "notes": ["A carrier's mass is the harmonic mean over directions.", "The distance to the next band is the least at one k-point, among the states within 0.1 eV of the edge.", "A density-of-states mass gives the effective density of states at 300 K, and can lie under the conductivity mass where a band isn't parabolic.", "Values are capped at 50 mₑ. A heavier mass is only rough, and the interpolation's noise can make it far too light.", "Coordinates of k are in the reciprocal axes of the conventional cell.", "The remaining notes are on the crystal's structure and ground state.", "In a crystal of molecules, the gap in r²SCAN+rVV10 was typically 35 to 45% narrower than by G₀W₀ in our tests."], "values": {"electron_mass_mₑ": 5.5, "electron_masses_by_direction_mₑ": {"at 22° from the normal to the bc plane": 3.1, "at 13° from [1−1−1]": 7.3, "at 17° from [01−1]": 12}, "electron_density_of_states_mass_mₑ": 4.7, "effective_density_of_conduction_states_at_300_K_per_cm3": 2.6e+20, "conduction_bottom_at": "zone-boundary point k = (0, 0.5, −0.5)", "distance_to_the_next_conduction_band_eV": 0.12, "hole_mass_mₑ": 14, "hole_masses_by_direction_mₑ": {"at 9° from [110]": 9.8, "at 18° from [1−10]": 11, "at 3° from the normal to the ab plane": "over 50"}, "hole_density_of_states_mass_mₑ": 8.4, "effective_density_of_valence_states_at_300_K_per_cm3": 6.1e+20, "valence_top_at": "Γ", "distance_to_the_next_valence_band_eV": 0.02}, "structure": {"cell": {"a": 6.905, "b": 8.064, "c": 9.382, "alpha": 111.83, "beta": 93, "gamma": 97.71}, "sites": [["C", "2i", 0.036, 0.2293, 0.0672], ["C", "2i", 0.0634, 0.496, 0.9412], ["C", "2i", 0.0748, 0.6352, 0.882], ["C", "2i", 0.1607, 0.223, 0.9524], ["C", "2i", 0.1727, 0.3525, 0.89], ["C", "2i", 0.235, 0.0429, 0.4611], ["C", "2i", 0.2885, 0.0893, 0.3413], ["C", "2i", 0.3176, 0.7477, 0.3429], ["C", "2i", 0.3595, 0.9595, 0.2171], ["C", "2i", 0.3745, 0.7917, 0.2171], ["H", "2i", 0.0247, 0.1269, 0.1162], ["H", "2i", 0.1809, 0.1344, 0.5619], ["H", "2i", 0.2196, 0.848, 0.5564], ["H", "2i", 0.2455, 0.1139, 0.9121], ["H", "2i", 0.2675, 0.347, 0.8008], ["H", "2i", 0.2772, 0.2228, 0.3445], ["H", "2i", 0.2779, 0.5594, 0.4423], ["H", "2i", 0.3981, 0.498, 0.2753], ["H", "2i", 0.4036, 0.9933, 0.1207], ["H", "2i", 0.4255, 0.6903, 0.1206], ["O", "2i", 0.1986, 0.4808, 0.6102], ["O", "2i", 0.2199, 0.8094, 0.7204], ["O", "2i", 0.4392, 0.6654, 0.8315], ["N", "2i", 0.2493, 0.8765, 0.4599], ["N", "2i", 0.3279, 0.589, 0.3529], ["S", "2i", 0.2457, 0.6466, 0.7494]], "relaxed_in": "r²SCAN+rVV10", "starting_structure": "a measured one from the Crystallography Open Database"}, "ground_state": {"method": "r²SCAN+rVV10", "program": "dft", "energy_above_hull_meV_per_atom": 185, "magnetic_order": "none"}, "notes_on_the_results": {"notes": ["Holes, whose edge lies at Γ: 9.85 mₑ at 9° from [110], 10.9 at 18° from [1−10] and 62 at 3° from the normal to the ab plane, with a harmonic mean of 14.4. Their density-of-states mass, with all bands and valleys, is 8.37 mₑ. At the edge's own wavevector, the next band lies 0.13 eV lower. Among the states within 0.1 eV of the edge, that vertical distance falls to about 0.02 eV.", "The remaining notes are on the crystal's structure and ground state.", "Its volume ends 8% smaller than in the measured structure from which it began. The calculation leaves out thermal and zero-point expansion."], "on_the_method": {"known_error": "We have no test on crystals of molecules or on bands as narrow as its electrons' and holes', whose masses depend strongly on the functional, and whose real carriers often hop as small polarons."}}, "run_times": {"this_property": ["r²SCAN+rVV10 single point with band energies, 5 runs (52 atoms, 24 k-points): from 13 s (bands at 61 k-points) to 43 s (bands at 320 k-points) on 16 vCPUs (Intel Xeon), summing to 2.6 min.", "BoltzTraP2, band interpolation and Boltzmann transport (52 atoms, 5 bands, 387 irreducible k-points): 4 s on 4 vCPUs (AMD EPYC).", "Together these used 42 vCPU-minutes."]}}